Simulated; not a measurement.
{"formula": "VAu2", "space_group": "C2/m", "property": "relaxed structure and ground state", "method": {"name": "r²SCAN0", "program": "dft", "in_general": "The crystal is relaxed with density functional theory in a plane-wave PAW code, using r²SCAN0, a hybrid of r²SCAN with a quarter of exact exchange, with spin. DFT starts from a learned potential's guess (PET-MAD or PET-OMat) where that lies near the starting structure, and from the starting structure too where the guess goes far. A few collinear magnetic orders are tried wherever a moment survives, and the relaxation keeps the starting symmetry unless such an order lowers it. All this is at 0 K, for perfectly ordered crystals, without zero-point energy, spin–orbit coupling, a Hubbard U or long-range dispersion forces. Here r²SCAN relaxes each crystal first and searches its magnetic orders. r²SCAN0 then relaxes it again on a coarser k-mesh, and its energy is corrected to the usual mesh by the change that r²SCAN shows between the two. In HSE06, where we tested it, that leaves an error of about 2 meV per atom in an insulator, and up to 20 in a metal. Where both functionals give a crystal no moments and a gap of over 0.15 eV, and r²SCAN shows that the coarser mesh displaces its structure, that is corrected in the same way.", "caveats": ["In a magnetic alloy or element, r²SCAN0 has several states of the d orbitals, and one of lower symmetry may lie below this one. In our tests in HSE06 one did in four of eight such metals, by 0.04 to 0.21 eV per atom. Opposed spins can themselves lower the symmetry and reach such a state, so the difference between the two orders may be off by as much.", "It is sometimes given in Amm2, a subgroup of this structure's Cmcm."]}, "notes": ["In a magnetic alloy or element, r²SCAN0 has several states of the d orbitals, and one of lower symmetry may lie below this one. In our tests in HSE06 one did in four of eight such metals, by 0.04 to 0.21 eV per atom. Opposed spins can themselves lower the symmetry and reach such a state, so the difference between the two orders may be off by as much.", "r²SCAN0 began from r²SCAN's result, and ran on a coarser k-mesh. Its energy is corrected to the usual mesh by the change that r²SCAN shows between the two, which in a metal leaves it uncertain by 5 to 20 meV per atom."], "values": {"volume_Å3_per_atom": 17.09, "density_g_per_cm3": 14.41, "formation_energy_eV_per_atom": -0.462, "band_gap_eV": 0.0, "magnetic_order": "antiferromagnetic", "net_spin_moment_μB_per_formula_unit": 0.0, "largest_atomic_spin_moment_μB": 2.51}, "structure": {"cell": {"a": 9.352, "b": 3.558, "c": 3.279, "beta": 109.98}, "sites": [["V", "2a", 0, 0, 0], ["Au", "4i", 0.3392, 0, 0.3382]], "relaxed_in": "r²SCAN0", "starting_structure": "a measured one from the Crystallography Open Database", "before_relaxation": {"space_group": "Cmcm", "cell": {"a": 8.482, "b": 4.81, "c": 4.684}, "sites": [["V", "4c", 0, 0.22, 0.25], ["Au", "8g", 0.17, 0.72, 0.25]]}}, "measured": ["Measured at an unlisted temperature, in space group Cmcm: a = 8.482 Å, b = 4.810 Å and c = 4.684 Å (Zeitschrift für Metallkunde 53, 433, 1962; COD 1510476). The relaxed volume is 7.3% larger. The relaxed crystal has another symmetry than the measured one: its cell's shape differs by strains of up to 4.9%, and its atoms are displaced by up to 0.17 Å. The measured crystal has twice as many atoms in its primitive cell."], "notes_on_the_results": {"notes": ["Relaxed VAu₂: space group C2/m, which is within 0.1 Å of space group Immm, 3 atoms in the primitive cell, 17.09 Å³ per atom, 14.41 g/cm³", "The crystal began in space group Cmcm with 6 atoms in the primitive cell, and lost some of that symmetry.", "Neighbours: V has 10 Au (4 at 2.79, 4 at 2.81 and 2 at 2.98 Å) and 2 V at 3.28 Å. Au has 5 V (2 at 2.79, 2 at 2.81 and 1 at 2.98 Å) and 7 Au (5 at 2.83 to 2.89 and 2 at 3.28 Å).", "DFT ends in this structure both from the starting structure and from a learned potential's guess.", "Formation energy: −0.462 eV per atom, from bcc V (space group Im-3m, ferromagnetic in the lowest state that our search found in r²SCAN0, unlike the real metal) and fcc Au (space group Fm-3m).", "Magnetism: antiferromagnetic, with no net moment. Spins are opposed in all of the V–V pairs at 3.28 Å and in none at 3.56 Å. The moments within atomic spheres, whose radii are about 0.4 of each atom's shortest bond and so grow with it, are V ±2.51 μB. r²SCAN searched the magnetic orders from ten collinear starts, and its best with opposed spins was then relaxed in r²SCAN0, as were parallel spins. In r²SCAN0 it lies 85 meV per V below them, give or take 60 on these k-meshes. In r²SCAN itself, the best order with opposed spins lies 125 meV per V below parallel spins.", "r²SCAN had relaxed the crystal to 16.69 Å³ per atom.", "Band gap (r²SCAN0): none, so it is a metal."]}, "run_times": {"this_calculation": ["r²SCAN single point, 12 runs: from 9 s (6 atoms, 192 k-points, spin-polarised) to 45 s (12 atoms, 150 k-points, spin-polarised, light settings) on 4 vCPUs, summing to 4.8 min.", "r²SCAN single point, 8 runs (spin-polarised): from 7 s (12 atoms, 96 k-points) to 30 s (12 atoms, 480 k-points) on 16 vCPUs, summing to 2.1 min.", "r²SCAN relaxation, 8 runs (spin-polarised): from 11 s (6 atoms, 448 k-points, 4 steps) to 92 s (12 atoms, 480 k-points, 5 steps) on 16 vCPUs, summing to 5.0 min.", "r²SCAN relaxation (6 atoms, 144 k-points, spin-polarised, 4 steps): 38 s on 4 vCPUs (Intel Xeon).", "r²SCAN0 single point, 2 runs (12 atoms, 96 k-points, spin-polarised): 21 to 22 min each on 32 vCPUs.", "r²SCAN0 single point, 2 runs (6 atoms, 192 k-points, spin-polarised): 3.2 to 5.1 min each on 16 vCPUs.", "r²SCAN0 relaxation (12 atoms, 96 k-points, spin-polarised, 5 steps): 61 min on 32 vCPUs (Intel Xeon).", "r²SCAN0 relaxation (6 atoms, 192 k-points, spin-polarised, 6 steps): 28 min on 16 vCPUs (Intel Xeon).", "Together these used 68 vCPU-hours."]}}